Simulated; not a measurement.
{"formula": "Bi2SbS4Br", "space_group": "C2/m", "property": "Mössbauer parameters", "of": {"nucleus": "121Sb"}, "method": {"name": "r²SCAN+rVV10", "program": "dft", "known_error": "In our tests its isomer shifts missed 16 measured ones by 0.5 mm/s on average, and its quadrupole couplings missed 83 measured ones of various elements, three of them Sb's, by 10% in the median."}, "notes": ["The parameters are for atoms at rest. Velocities are for the γ ray of 37.13 keV. The coupling is eQVzz, for the ground level's tabulated quadrupole moment Q of −543 mb (Stone, IAEA, INDC(NDS)-0833, 2021).", "The isomer shift is against InSb, from the density at the nucleus by a straight line that is fitted to the measured shifts of 16 sites. In our tests that line put InSb itself at +0.47 mm/s, and not at zero. How well it ranks similar crystals hasn't been tested.", "Spin–orbit coupling is left out, which can move the gradients at and beside Bi and Sb. In our tests it moved some heavy elements' by next to nothing, and Bi's in Bi₂Se₃ by over half.", "Where the asymmetry is near 1, the signs and Vzz's axis say little.", "The remaining notes are on the crystal's structure and ground state.", "Without spin–orbit coupling, the gap in r²SCAN+rVV10 of a compound of Pb, Bi or Po can be far wider than the real one, as it is in PbTe and Bi₂Te₃.", "With spin–orbit coupling a gap in r²SCAN+rVV10 is usually too narrow, so it needn't be nearer the real one than the gap without."], "structure": {"cell": {"a": 12.74, "b": 3.976, "c": 8.444, "beta": 113.22}, "sites": [["Bi", "4i", 0.2082, 0, 0.7216], ["Sb", "2a", 0, 0, 0], ["S", "4i", 0.1648, 0, 0.3273], ["S", "4i", 0.369, 0, 0.0551], ["Br", "2d", 0, 0.5, 0.5]], "relaxed_in": "r²SCAN+rVV10", "starting_structure": "a calculated one, made by putting other elements into a structure from the Materials Project or the Crystallography Open Database and relaxing it with the learned potential PET-OMat"}, "values": {"sites": {"Sb": {"isomer_shift_mm_per_s": -8.6, "quadrupole_coupling_mm_per_s": 0.41, "Vzz_1e21_V_per_m2": 0.94, "asymmetry": 0.98}}}, "ground_state": {"method": "r²SCAN+rVV10", "program": "dft", "energy_above_hull_meV_per_atom": 29, "magnetic_order": "none"}, "notes_on_the_results": {"notes": ["At Sb the asymmetry is so near 1 that the quadrupole coupling and Vzz have no sign.", "By Löwdin's projections, Sb's valence shell holds 1.94 s and 2.27 p electrons, of which the p orbital along the axis of Vzz holds 0.76 electrons, and the two across it 0.75 each on average. These counts move charge from anions to cations, so they compare only between sites with like neighbours, and to about 0.03 electron. In our tests an imbalance of under 0.2 electron followed the gradient poorly. In a few test crystals an s electron was worth about −19 mm/s of shift, and a p electron +1."]}, "run_times": {"this_property": ["r²SCAN+rVV10 single point with electric field gradients (8 atoms, 225 k-points): 11 s on 4 vCPUs (AMD EPYC).", "r²SCAN+rVV10 single point (8 atoms, 225 k-points): 34 s on 4 vCPUs (Intel Xeon).", "Together these used 3.0 vCPU-minutes."]}}